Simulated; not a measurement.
{"formula": "Na2B12H12", "space_group": "P2_1/c", "property": "Seebeck coefficient against doping and temperature", "of": {"carriers": "holes"}, "method": {"name": "Boltzmann equation at a constant relaxation time, on HSE06's bands with spin–orbit coupling, as our own script fitted them to its levels and r²SCAN's", "program": "The DFT code and BoltzTraP2 26.3.1", "known_error": "In our only tests with gaps over 1 eV in r²SCAN, on three oxides and TiCoSb, whose gaps reach 2.2 eV, it fell short of all 14 measured coefficients, typically by a third."}, "notes": ["BoltzTraP2 interpolated the bands from 130 k-points that symmetry leaves distinct, and misses further points near the edges by about 3 meV.", "Each mass is that of one parabolic band with as many holes and the same conductivity or Seebeck coefficient.", "The values without an axis are for grains of all orientations side by side. In so low a symmetry the axes are the conductivity's principal ones, which are found anew at each doping and temperature.", "While one sign of carrier conducts, the coefficient depends on how the relaxation time changes with energy, and not on its length. The second set of values has scattering in proportion to the density of states, which in doped crystals missed measurements by more, nearly always falling short, and sometimes had the wrong sign.", "Doping only moves the Fermi level in the static crystal's bands, which is crude at 10²¹ per cm³. Phonon drag and polarons are left out, and whether the crystal can be so doped or so heated isn't calculated.", "The remaining notes are on the crystal's structure and ground state.", "The gap in r²SCAN is typically 20 to 30% too narrow, by our tests."], "caution": "Some of these results are doubtful; see the notes after them.", "values": {"net_doping_per_cm3": [1e+18, 1e+19, 1e+20, 1e+21], "seebeck_coefficient_microvolt_per_K": {"300 K": [803, 604, 406, 208], "600 K": [853, 655, 457, 258], "900 K": [886, 688, 489, 290]}, "seebeck_coefficient_with_scattering_by_density_of_states_microvolt_per_K": {"300 K": [770, 572, 374, 183], "600 K": [846, 647, 449, 252], "900 K": [887, 689, 490, 293]}, "seebeck_coefficient_by_axis_microvolt_per_K": {"best conducting": {"300 K": [787, 588, 390, 190], "600 K": [832, 633, 435, 235], "900 K": [863, 665, 466, 267]}, "second": {"300 K": [806, 608, 410, 212], "600 K": [887, 688, 490, 290], "900 K": [909, 711, 512, 313]}, "third": {"300 K": [849, 650, 452, 256], "600 K": [863, 665, 467, 268], "900 K": [900, 702, 504, 306]}}, "conductivity_over_relaxation_time_1e18_per_ohm_m_s": {"300 K": [0.0032, 0.032, 0.31, 2.9], "600 K": [0.0018, 0.018, 0.18, 1.7], "900 K": [0.0013, 0.013, 0.13, 1.3]}, "conductivity_over_relaxation_time_by_axis_1e18_per_ohm_m_s": {"best conducting": {"300 K": [0.0057, 0.057, 0.56, 5.0], "600 K": [0.0028, 0.028, 0.28, 2.6], "900 K": [0.0018, 0.018, 0.18, 1.7]}, "second": {"300 K": [0.002, 0.02, 0.2, 1.8], "600 K": [0.0015, 0.015, 0.15, 1.4], "900 K": [0.0012, 0.012, 0.12, 1.2]}, "third": {"300 K": [0.0018, 0.018, 0.18, 1.8], "600 K": [0.0012, 0.012, 0.12, 1.2], "900 K": [0.00094, 0.0094, 0.094, 0.91]}}, "fermi_level_below_the_valence_band_top_eV": {"300 K": [-0.2, -0.14, -0.08, -0.01], "600 K": [-0.44, -0.32, -0.2, -0.08], "900 K": [-0.7, -0.52, -0.34, -0.16]}, "conductivity_mass_in_electron_masses": {"300 K": [8.9, 8.9, 9.0, 9.8], "600 K": [15, 15, 15, 16], "900 K": [21, 21, 21, 22]}, "seebeck_mass_in_electron_masses": {"300 K": [11, 11, 11, 10], "600 K": [8.1, 8.1, 8.1, 7.8], "900 K": [7.0, 7.0, 6.9, 6.8]}, "highest_power_factor_over_relaxation_time_1e10_W_per_m_K2_s": {"300 K": 12, "600 K": 12, "900 K": 11}, "doping_at_that_power_factor_per_cm3": {"300 K": 1e+21, "600 K": 1e+21, "900 K": 1e+21}, "seebeck_coefficient_at_that_power_factor_microvolt_per_K": {"300 K": 208, "600 K": 258, "900 K": 290}, "gap_of_these_bands_eV": 6.76}, "structure": {"cell": {"a": 7.05, "b": 10.478, "c": 9.389, "beta": 132.5}, "sites": [["Na", "4e", 0.1167, 0.1852, 0.4761], ["B", "4e", 0.2098, 0.0278, 0.7799], ["B", "4e", 0.2716, 0.0604, 0.9928], ["B", "4e", 0.2606, 0.6001, 0.4265], ["B", "4e", 0.4196, 0.1546, 0.933], ["B", "4e", 0.4005, 0.6051, 0.3249], ["B", "4e", 0.5012, 0.5515, 0.6712], ["H", "4e", 0.0008, 0.0478, 0.6244], ["H", "4e", 0.1071, 0.0993, 0.9871], ["H", "4e", 0.0906, 0.671, 0.3737], ["H", "4e", 0.3649, 0.2357, 0.3852], ["H", "4e", 0.3319, 0.6793, 0.2011], ["H", "4e", 0.4959, 0.5861, 0.79]], "relaxed_in": "r²SCAN", "starting_structure": "a measured one from the Crystallography Open Database"}, "ground_state": {"method": "r²SCAN", "program": "dft", "energy_above_hull_meV_per_atom": 0, "magnetic_order": "none"}, "notes_on_the_results": {"notes": ["The holes are so heavy that they may hop rather than move in bands, which the calculation assumes.", "The bands are r²SCAN's, corrected by a fit to HSE06's own levels at 48 k-points. Near the edges the fit misses a point that is left out of it by about 11 meV, on average.", "The bands have a gap of 6.76 eV, against a gap of 6.05 eV in r²SCAN with spin–orbit coupling.", "Within 0.3 eV of their top, the valence bands have maxima at a point near k = (0.18, 0, −0.4) (2 valleys), at a point near k = (0.22, 0.5, −0.02) (2 valleys, 0.01 eV lower), at a point near k = (0.33, 0, −0.55) (2 valleys, 0.01 eV lower), at the zone-boundary point k = (0, 0.5, 0) (one valley, 0.06 eV lower) and further off at other points. Here k is in the reciprocal axes of the conventional cell. Near the valence band's top the fit misses one of HSE06's own levels by 47 meV, so a valley there may be only the fit's, and the holes' masses and coefficients may be well off. Valleys with a barrier of under 15 meV between them count as one.", "The highest power factor is sought among the dopings of 10¹⁷ to 10²¹ per cm³ that give the coefficient the carriers' own sign, and leave the Fermi level within 0.5 eV of the gap. At 300, 600 and 900 K it is still rising at one of those limits.", "The remaining notes are on the crystal's structure and ground state.", "Learned potentials relaxed some other structures of this formula and put them higher, and DFT didn't calculate them, so one may still be lower."]}, "run_times": {"this_property": ["r²SCAN+SOC single point with band energies, 6 runs (52 atoms, 24 k-points): from 28 s (bands at 6 k-points) to 74 s (bands at 57 k-points) on 16 vCPUs (Intel Xeon), summing to 5.3 min.", "Gaussian-process model of a hybrid's correction to the bands, 4 runs: 1 s each on 4 vCPUs (AMD EPYC), summing to 4 s.", "HSE06+SOC single point with band energies, 3 runs (52 atoms, 8 k-points, light settings): from 2.6 min (bands at 12 k-points) to 3.5 min (bands at 18 k-points) on 32 vCPUs (Intel Xeon), summing to 9.6 min.", "BoltzTraP2, band interpolation and Boltzmann transport (52 atoms, 23 bands, 130 irreducible k-points): 3 s on 4 vCPUs (AMD EPYC).", "BoltzTraP2, band interpolation and search for valleys (52 atoms, 23 bands, 130 irreducible k-points): 2 s on 4 vCPUs (AMD EPYC).", "Together these used 6.5 vCPU-hours."]}}